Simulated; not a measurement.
{"material": "P2₁3 PtAl(100) on I4/mmm Mn₂Au(001)", "family": "joints between two conductors", "design": {"substrate": "Mn2Au", "film": "PtAl", "fit": 1}, "method": "One abrupt interface between two stoichiometric slabs in vacuum, at 0 K, with the film strained to the substrate. Indices are on the axes of each space group's standard setting. Each crystal was relaxed beforehand in r²SCAN+rVV10 in VASP. The learned potential PET-MAD ranked its faces and endings, and with D3 chose the arrangement, and but for magnetic metals and some other magnets set the film's thinning and inner displacements and each slab's far face, which DFT holds as they are. r²SCAN+rVV10 in our DFT code (PAW, 480 eV, dipole correction) relaxed up to 6 Å on each side of the interface, and the same atoms of each slab alone, for up to three pairs of endings. The values are those of the pair with the highest work of separation less the cost of its two cuts, which is the potential's less what the bare slabs gain in DFT.", "check_against_measurements": {"summary": "The works were compared with published values for 30 pairs. The 6 pairs of solid elements, whose values rest on estimated surface energies, were 0.27 J/m² off (root mean square), but the 24 of a metal on a carbide, nitride or boride, mostly measured as liquid drops and then raised by 28% (the median by which the solid metals' calculated surface energies exceed their liquids' measured surface tensions), were 1.3 J/m² too high on average, and their differences hardly beat predicting none (1.15 against 1.26 J/m²). The work functions of 41 faces, nearly all of elements, were 0.31 eV off, and 0.11 eV too low on average. Works between other compounds, and the distance, are unchecked. About a fifth of the library was added after this comparison: most of its magnets, ordered alloys and semimetals, every crystal of over 24 atoms, and those with Pr, Nd or a noble gas.", "properties": {"work of separation": {"bar": "missed, with an error in a change of 1.18 J/m², against a bar of 0.45 and 1.44 for predicting no change", "least_change_taken_as_resolved": "1.45 J/m²"}, "contact potential": {"bar": "missed, with an error in a change of 0.41 eV, against a bar of 0.30 and 0.82 for predicting no change", "least_change_taken_as_resolved": "0.45 eV"}}}, "warnings": ["r²SCAN often makes a magnetic metal's moments too large, as it may Mn₂Au's.", "Nothing tests how far the two crystals would react in time, or whether this interface could be grown. Other faces, endings or oxygen contents can give very different values."], "substrate": {"formula": "Mn2Au", "space_group": "I4/mmm", "lattice_lengths_A": [3.306, 3.306, 8.453], "face": "(001)", "cells_in_the_ending": 1, "outer_planes_before_relaxing": "Mn, Mn at 1.4 Å, Au at 2.8 Å", "on_the_relaxed_bare_face": "each element's outermost atom lies at a depth of 0.0 Å for Mn and 2.8 Å for Au", "space_group_note": "The group is that without the spins. The cell was relaxed in a magnetic order of lower symmetry.", "bare_work_function_eV": 3.96}, "film": {"formula": "PtAl", "space_group": "P2_13", "lattice_lengths_A": [4.869, 4.869, 4.869], "face": "(100)", "cells_in_the_ending": 1, "outer_planes_before_relaxing": "PtAl, PtAl at 0.9 Å, PtAl at 2.4 Å", "on_the_relaxed_bare_face": "each element's outermost atom lies at a depth of 0.0 Å for Al and 0.0 Å for Pt", "note": "The lattice lengths are the unstrained crystal's, and the bare levels the strained film's.", "bare_work_function_eV": 4.61}, "fit": "1 cell of PtAl(100) on 2 of Mn₂Au(001), with [001] along [1-10], in 21.9 Å² and 38 atoms; the film is strained by −4.0% and −4.0% in the plane and +4.3% along its normal", "values": {"work_of_separation_J_per_m2": 3.52, "shortest_distance_across_A": 2.54, "contact_potential_eV": 0.65}, "standard_errors": {}, "definitions": {"work_of_separation_J_per_m2": "The energy to part the interface into two relaxed slabs, with the film still strained.", "shortest_distance_across_A": "The shortest distance between an atom of the substrate and one of the film.", "contact_potential_eV": "The film's work function less the substrate's, on the bare faces that join."}, "search": ["the learned potential PET-MAD, with D3's dispersion, relaxed 32 placings of 2 pairs of endings, and has a work of separation of 4.71 J/m² for this one", "Mn₂Au ends, before relaxing and in one cell of its face, in Mn, Mn at 1.4 Å, Au at 2.8 Å", "PtAl ends, before relaxing and in one cell of its face, in PtAl, PtAl at 0.9 Å, PtAl at 2.4 Å", "PtAl is chiral, and the search may have laid it in either hand", "the potential has no spin, and was given V in place of Mn", "in the search, magnetic Mn₂Au kept its bulk's structure throughout"], "other_endings": [], "bonding": "shortest distance across 2.54 Å (Al–Mn, the film's atom first); contacts within 1.17 times their covalent radii and 0.7 Å of both atoms' shortest: Al–Mn 18.3 per nm² at 2.54–3.02 Å, Pt–Mn 27.4 per nm² at 2.59–2.94 Å", "magnetism": ["bulk Mn₂Au is antiferromagnetic, with 4.0 µB on Mn, which came lowest from 8 collinear starts in VASP's r²SCAN before it was relaxed, by 216 meV for each magnetic atom; longer and non-collinear orders weren't tried, and the real crystal's may differ", "in our DFT code's spheres, which differ from VASP's, its magnetic atoms nearest the interface have 3.8 µB on Mn, against 4.2 µB on Mn at the bare face; inside the slab they have 4.0 µB on Mn", "Mn₂Au's cells are counted as magnetic ones, and its slab's moments needn't cancel", "with spins started as in the bulk, the joined cell has −0.5 µB, and its parts 0.2"], "moments_of_the_structures_atoms_bohr_magnetons": [-0.08, -4.05, 3.98, -0.01, -3.95, 3.94, 0.01, -3.9, 3.83, -0.08, -4.05, 3.98, -0.01, -3.95, 3.94, 0.0, -3.93, 3.81, -0.0, -0.0, -0.0, -0.0, -0.0, -0.0, -0.0, -0.0, 0.01, -0.0, 0.0, 0.0, 0.0, 0.0, -0.0, -0.02, 0.04, -0.02, -0.02, 0.12], "structure": {"cell_A": [[3.306, 3.306, 0.0], [-3.306, 3.306, 0.0], [0.0, 0.0, 38.4]], "symbols": "Au Mn Mn Au Mn Mn Au Mn Mn Au Mn Mn Au Mn Mn Au Mn Mn Pt Al Al Pt Pt Al Al Pt Pt Al Al Pt Pt Al Al Pt Pt Al Al Pt", "substrate_atoms": 18, "positions_from_the_learned_potential_A": [[1.65, 1.65, 7.17], [0.0, 0.0, 8.6], [1.65, 1.65, 9.98], [0.0, 0.0, 11.4], [1.65, 1.65, 12.83], [3.31, 3.31, 14.2], [1.65, 1.65, 15.63], [0.0, 0.0, 17.05], [1.65, 1.65, 18.43], [-1.65, 1.65, 7.17], [0.0, 3.31, 8.6], [1.65, 4.96, 9.98], [0.0, 3.31, 11.4], [-1.65, 1.65, 12.83], [-0.0, 3.31, 14.2], [-1.65, 1.65, 15.63], [0.0, 3.31, 17.05], [1.65, 4.96, 18.43], [1.04, 4.43, 31.19], [2.04, 2.14, 31.23], [-0.56, 2.79, 30.35], [0.43, 0.48, 30.25], [-0.66, 4.85, 28.65], [1.65, 3.87, 28.75], [-2.35, 3.21, 27.73], [-0.02, 2.21, 27.73], [1.04, 4.46, 26.18], [2.04, 2.15, 26.19], [-0.59, 2.81, 25.21], [0.39, 0.51, 25.2], [-0.66, 4.85, 23.67], [1.66, 3.89, 23.67], [-2.36, 3.2, 22.64], [0.01, 2.23, 22.67], [1.15, 4.51, 21.11], [-1.27, 5.34, 21.18], [-0.35, 2.95, 20.02], [0.23, 0.25, 19.84]], "relaxed_positions_A": [[1.65, 1.65, 7.17], [0.0, 0.0, 8.6], [1.65, 1.65, 9.98], [0.0, 0.0, 11.4], [1.65, 1.65, 12.83], [3.35, 3.36, 14.21], [1.73, 1.74, 15.62], [0.11, 0.12, 17.08], [1.83, 1.85, 18.39], [-1.65, 1.65, 7.17], [0.0, 3.31, 8.6], [1.65, 4.96, 9.98], [0.0, 3.31, 11.4], [-1.65, 1.65, 12.83], [-0.04, 3.28, 14.2], [-1.72, 1.6, 15.63], [-0.09, 3.23, 17.05], [1.47, 4.8, 18.4], [1.05, 4.39, 31.15], [2.05, 2.1, 31.19], [-0.55, 2.74, 30.31], [0.44, 0.44, 30.21], [-0.65, 4.8, 28.61], [1.66, 3.83, 28.71], [-2.34, 3.16, 27.69], [-0.01, 2.17, 27.69], [1.04, 4.42, 26.14], [2.05, 2.1, 26.15], [-0.6, 2.76, 25.16], [0.39, 0.46, 25.17], [-0.67, 4.82, 23.62], [1.65, 3.85, 23.6], [-2.34, 3.17, 22.6], [0.01, 2.17, 22.61], [1.09, 4.47, 21.07], [-1.27, 5.37, 21.08], [-0.48, 2.88, 20.05], [0.3, 0.36, 19.86]], "largest_force_eV_per_A": 0.064}, "run_times": ["structure search with the learned potential PET-MAD and D3 (38 atoms): 63 s on 16 vCPUs (Intel Xeon).", "r²SCAN+rVV10 relaxation of a slab in our DFT code, 3 runs (18 to 38 atoms): 22 to 179 s each on 16 vCPUs (AMD EPYC, Intel Xeon).", "r²SCAN+rVV10 single point of a slab in our DFT code, 3 runs (18 to 38 atoms): 43 to 201 s each on 16 vCPUs (Intel Xeon)."]}